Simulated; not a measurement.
{"formula": "Ta2Nb5Ru", "space_group": "Pbam", "property": "relaxed structure and formation energy", "method": {"name": "r²SCAN", "program": "dft", "known_error": "On alloys and other crystals with few anions or none in our tests, it missed measured formation enthalpies by 0.05 eV per atom and volumes by 1.5% on average. Its competing phases and elements may have used any of our builds. Put on one zero, their energies agreed within 0.13 meV per atom in nine of ten, but about one magnetic run in fifty ended in another state."}, "notes": ["A learned potential took the relaxation's first steps, and DFT finished it. No distortion of lower symmetry was looked for, except any that an order of spins or orbitals brings, so the crystal may be unstable against one.", "The values with spin–orbit coupling rest on a further run, with no atom moved. All the others leave it out.", "The hull is built from a list of measured and predicted phases of these elements, in the same method. Most of those were relaxed by a learned potential and then loosely by DFT, which in a few left the potential's cell as it was.", "In our tests the cohesive energies of 22 transition metals missed by 0.4 eV per atom on average, and a compound carries its elements' errors in proportion.", "The states at the Fermi level are averaged over about 0.1 eV.", "A label such as Nb1 counts that element's sites, in the structure's order.", "The formation energy is relative to bcc Ta, bcc Nb and hcp Ru.", "Our list of phases has no other structure of this formula, so none was compared."], "structure": {"cell": {"a": 6.529, "b": 13.112, "c": 3.243}, "sites": [["Ta", "4g", 0.2391, 0.3788, 0], ["Nb", "2b", 0, 0, 0.5], ["Nb", "4g", 0.2482, 0.1234, 0], ["Nb", "4h", 0.0085, 0.7494, 0.5], ["Ru", "2d", 0, 0.5, 0.5]], "relaxed_in": "r²SCAN", "before_relaxation": {"source": "a calculated one from the Open Quantum Materials Database", "space_group": "Pbam", "cell": {"a": 6.548, "b": 13.148, "c": 3.265}, "sites": [["Ta", "4g", 0.2403, 0.3785, 0], ["Nb", "2b", 0, 0, 0.5], ["Nb", "4g", 0.2485, 0.1237, 0], ["Nb", "4h", 0.0072, 0.7494, 0.5], ["Ru", "2d", 0, 0.5, 0.5]]}}, "values": {"formation_energy_eV_per_atom": -0.154, "energy_above_hull_meV_per_atom": 10, "cohesive_energy_eV_per_atom": 6.95, "band_gap_eV": 0.0, "states_at_fermi_level_per_eV_per_atom": 0.87, "unenhanced_sommerfeld_coefficient_mJ_per_K2_per_mol_of_atoms": 2.06, "density_g_per_cm3": 11.09, "volume_Å3_per_atom": 17.35, "magnetic_order": "none", "formation_energy_with_spin_orbit_eV_per_atom": -0.157, "band_gap_with_spin_orbit_eV": 0.0, "states_at_fermi_level_with_spin_orbit_per_eV_per_atom": 0.88, "dimensions_of_bonding": 3, "is_polar": false, "nearest_neighbours_Å": {"Ta–Ru": 2.76, "Nb–Nb": 2.81}, "neighbours": {"Ta": "2 Ru at 2.76 Å, 10 Nb at 2.84 to 3.35 Å and 2 Ta at 3.24 Å", "Nb1": "8 Nb (4 at 2.81, 2 at 3.24 and 2 at 3.29 Å), 4 Ta at 2.84 Å and 2 Ru at 3.26 Å", "Nb2": "8 Nb (4 at 2.81, 2 at 2.87 and 2 at 3.24 Å), 2 Ru at 2.82 Å and 4 Ta (2 at 3.21, 1 at 3.32 and 1 at 3.35 Å)", "Nb3": "9 Nb (4 at 2.81 to 2.87 and 5 at 3.24 to 3.29 Å), 4 Ta (2 at 2.84 and 2 at 2.87 Å) and 1 Ru at 3.27 Å", "Ru": "4 Ta at 2.76 Å, 8 Nb (4 at 2.82, 2 at 3.26 and 2 at 3.27 Å) and 2 Ru at 3.24 Å"}, "lowest_mixture_of_other_formulas": [{"formula": "Nb8Ru", "space_group": "I4/mmm", "share_of_atoms": 0.422, "formation_energy_eV_per_atom": -0.13, "structure_is_from": "OQMD"}, {"formula": "Ta4Nb4Ru", "space_group": "I4/mmm", "share_of_atoms": 0.422, "formation_energy_eV_per_atom": -0.165, "structure_is_from": "Alexandria"}, {"formula": "Ta2Nb2Ru", "space_group": "I4/mmm", "share_of_atoms": 0.156, "formation_energy_eV_per_atom": -0.254, "structure_is_from": "Alexandria"}], "energy_above_that_mixture_meV_per_atom": 10}, "notes_on_the_results": {"notes": ["The relaxed crystal is itself among the listed phases, one from OQMD.", "No lower state came from starting with parallel or opposed spins."]}, "run_times": {"relaxation_and_ground_state": ["The learned potential PET-MAD, first guess at the structure, which DFT may not use (16 atoms): 10 s on 4 vCPUs (AMD EPYC).", "r²SCAN single point, 2 runs (16 atoms): 12 s (112 k-points, light settings) and 27 s (36 k-points, spin-polarised) on 4 vCPUs (AMD EPYC).", "r²SCAN single point, 11 runs (16 atoms): from 11 s to 20 s (both of those: 112 k-points, spin-polarised, light settings) on 16 vCPUs (AMD EPYC), summing to 2.6 min.", "r²SCAN relaxation, 2 runs (16 atoms, 5 steps): 15 s (128 k-points) and 21 s (324 k-points) on 16 vCPUs (AMD EPYC).", "r²SCAN single point with band energies (16 atoms, 144 k-points, bands at 170 k-points): 19 s on 16 vCPUs (AMD EPYC).", "r²SCAN single point with density of states (16 atoms, 135 k-points, 1,080-point k-mesh for the density of states): 17 s on 16 vCPUs (AMD EPYC).", "r²SCAN+SOC single point with density of states (16 atoms, 135 k-points, 1,080-point k-mesh for the density of states): 70 s on 16 vCPUs (AMD EPYC).", "Together these used 82 vCPU-minutes."]}}